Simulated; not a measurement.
{"formula": "Sc2CoCu", "space_group": "P4/mmm", "property": "electric field gradients and quadrupole couplings", "method": {"name": "r²SCAN", "program": "dft", "known_error": "In our tests on 74 crystals, none a known magnet or with a U, 83 quadrupole couplings lay typically 10% from the measured ones, but small ones can be far off, and in four salts with nearly degenerate d orbitals Fe's Mössbauer splittings were mostly 1.6 to 3 times too large."}, "notes": ["The gradients are for atoms at rest. Vzz is the tensor's principal value of largest size. A coupling is the size of eQVzz/h, for the isotope's tabulated quadrupole moment Q (Stone, IAEA, INDC(NDS)-0833, 2021).", "The gradients are those of the magnetic state, whose order, uneven filling of the orbitals or slight distortion can give a site a gradient or an asymmetry that the structure's symmetry forbids. Where it makes a site's atoms differ, the largest is given. An NQR line leaves out the hyperfine field of that order, which would split it.", "The remaining notes are on the crystal's structure and ground state.", "r²SCAN puts the magnetic metals Cr, Fe and Co too low in energy beside many of their compounds, so one that has been made can seem unstable, most of all where that element is among its competing phases.", "r²SCAN can give a metal moments that are too large, or that the real one lacks, and can choose the wrong order."], "caution": "Some of these results are doubtful; see the notes after them.", "structure": {"cell": {"a": 4.494, "c": 3.239}, "sites": [["Sc", "2e", 0, 0.5, 0.5], ["Co", "1a", 0, 0, 0], ["Cu", "1c", 0.5, 0.5, 0]], "relaxed_in": "r²SCAN", "starting_structure": "a calculated one from the Alexandria database"}, "values": {"sites": {"Sc": {"Vzz_1e21_V_per_m2": 0.8, "asymmetry": 0.18, "isotope": "45Sc", "quadrupole_coupling_size_MHz": 4.26, "highest_NQR_line_MHz": 0.91}, "Co": {"Vzz_1e21_V_per_m2": -2.54, "asymmetry": 0.0, "isotope": "59Co", "quadrupole_coupling_size_MHz": 25.8, "highest_NQR_line_MHz": 5.53}, "Cu": {"Vzz_1e21_V_per_m2": 0.59, "asymmetry": 0.0, "Vzz_axis": "along c", "isotope": "63Cu", "quadrupole_coupling_size_MHz": 3.12, "highest_NQR_line_MHz": 1.56}}}, "ground_state": {"method": "r²SCAN", "program": "dft", "energy_above_hull_meV_per_atom": 29, "magnetic_order": "ferromagnetic"}, "notes_on_the_results": {"notes": ["By Löwdin's projections, Cu's d orbitals hold 9.68 electrons, and dxy + dx²−y² − (dxz + dyz)/2 − dz² is −0.01, with z along the axis of Vzz. These counts move charge from anions to cations, so they compare only between sites with like neighbours, and to about 0.03 electron. A positive imbalance makes Vzz more positive, but uneven p orbitals, which aren't counted, often outweigh it.", "At Sc and Co, a coarser mesh of k-points may change the gradient by up to a quarter, or by 0.04 × 10²¹ V/m² where it is small.", "The remaining notes are on the crystal's structure and ground state.", "The crystal lies 29 meV per atom above another structure of this formula, one from Alexandria in space group P4/mmm too but with its atoms arranged differently."]}, "run_times": {"this_property": ["r²SCAN single point with electric field gradients, 2 runs (4 atoms, spin-polarised): 25 s (5,746 k-points) and 82 s (15,300 k-points) on 16 vCPUs (AMD EPYC).", "r²SCAN single point (4 atoms, 3,328 k-points, spin-polarised): 51 s on 4 vCPUs (AMD EPYC).", "Together these used 32 vCPU-minutes."]}}